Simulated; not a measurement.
{"formula": "Ba8SbP4", "space_group": "C2/m", "property": "Mössbauer parameters", "of": {"nucleus": "121Sb"}, "method": {"name": "r²SCAN+rVV10", "program": "dft", "known_error": "In our tests its isomer shifts missed 16 measured ones by 0.5 mm/s on average, and its quadrupole couplings missed 83 measured ones of various elements, three of them Sb's, by 10% in the median."}, "notes": ["The parameters are for atoms at rest. Velocities are for the γ ray of 37.13 keV. The coupling is eQVzz, for the ground level's tabulated quadrupole moment Q of −543 mb (Stone, IAEA, INDC(NDS)-0833, 2021).", "The hyperfine field rests on the calculated magnetic order, leaves out its orbital and dipolar parts, and isn't given as a value. At Sb in Pd₂MnSb it was 15% too large (Phys. Rev. C 13, OSTI 7362589).", "The isomer shift is against InSb, from the density at the nucleus by a straight line that is fitted to the measured shifts of 16 sites. In our tests that line put InSb itself at +0.47 mm/s, and not at zero. How well it ranks similar crystals hasn't been tested.", "Spin–orbit coupling is left out, which can move the gradients at and beside Sb. In our tests it moved some heavy elements' by next to nothing, and Bi's in Bi₂Se₃ by over half.", "The gradients are those of the magnetic state, whose order, uneven filling of the orbitals or slight distortion can give a site a gradient or an asymmetry that the structure's symmetry forbids."], "caution": "The crystal's structure or ground state is in some doubt; see the notes after the results.", "structure": {"cell": {"a": 16.268, "b": 9.307, "c": 11.24, "beta": 133.54}, "sites": [["Ba", "4i", 0.0037, 0, 0.3154], ["Ba", "4i", 0.4739, 0, 0.2814], ["Ba", "8j", 0.2318, 0.2281, 0.2929], ["Sb", "2a", 0, 0, 0], ["P", "4h", 0, 0.2604, 0.5], ["P", "4i", 0.277, 0, 0.5512]], "relaxed_in": "r²SCAN+rVV10", "starting_structure": "a calculated one from the Alexandria database"}, "values": {"sites": {"Sb": {"isomer_shift_mm_per_s": 0.71, "quadrupole_coupling_mm_per_s": 6.71, "Vzz_1e21_V_per_m2": -15.3, "asymmetry": 0.14, "Vzz_axis": "at 44° to its shortest bond (to Ba)", "contact_hyperfine_field_T": null}}}, "ground_state": {"method": "r²SCAN+rVV10", "program": "dft", "energy_above_hull_meV_per_atom": 111, "magnetic_order": "ferromagnetic", "kind_of_order_is_decided_in_this_method": false}, "notes_on_the_results": {"notes": ["At Sb the calculation gives a contact hyperfine field of +6.3 T, counted as positive along the crystal's net spin moment.", "By Löwdin's projections, Sb's valence shell holds 1.57 s and 4.08 p electrons, of which the p orbital along the axis of Vzz holds 1.37 electrons, and the two across it 1.36 each on average. These counts move charge from anions to cations, so they compare only between sites with like neighbours, and to about 0.03 electron. In our tests an imbalance of under 0.2 electron followed the gradient poorly. In a few test crystals an s electron was worth about −19 mm/s of shift, and a p electron +1.", "The remaining notes are on the crystal's structure and ground state.", "The magnetic order is undecided, since a rougher run with opposed spins, which are slight within the atomic spheres, ended near or below parallel spins and wasn't followed up. DFT often gives a metal weak moments that the real one lacks, so this one's may not be real."]}, "run_times": {"this_property": ["r²SCAN+rVV10 single point with electric field gradients, 2 runs (13 atoms, spin-polarised): 80 s (162 k-points) and 1.9 min (320 k-points) on 16 vCPUs (AMD EPYC).", "r²SCAN+rVV10 single point (13 atoms, 162 k-points, spin-polarised): 88 s on 16 vCPUs (AMD EPYC).", "Together these used 76 vCPU-minutes."]}}